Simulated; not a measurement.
{"material": "amorphous SiO₂/largely crystalline HfO₂ with an oxide layer of 50% P and 50% Tc", "family": "dipole layers between amorphous silica and largely crystalline hafnia", "design": {"dopant": "P", "codopant": "Tc", "share": 50}, "added_cations_1e14_per_cm2": {"P": 3.63, "Tc": 3.63}, "method": "Learned potentials made this structure. NEP89 quenched the two films, and PET-MAD relaxed them, and then, with every mass set to 25 u, melted the middle of the stack at 5000 K, held it at 3200 K for 4.5 ps, cooled it to 1400 K in 9 ps and then to 100 K, and relaxed it. r²SCAN at 500 eV (PAW, Γ point, dipole correction) then relaxed it for up to 12 steps, towards 0.12 eV/Å. Atoms tagged 0 stayed where the potentials put them, and those tagged 2 moved as one body. The undoped stacks' and crystalline oxides' values were calculated beforehand in the DFT code, with the same PAW files. A threshold shift is the vacuum step of a blank, which is the same stack with a layer of HfO₂, less this stack's. In trials with P alone, no chain of bonds joined the silica to the hafnia in 3 of 16 cells. The shift of such a cell is that of two separate faces with the oxide between them, and not of a bonded gate stack. In trials with Tc alone, no chain of bonds joined the silica to the hafnia in 8 of 11 cells. The shift of such a cell is that of two separate faces with the oxide between them, and not of a bonded gate stack.", "check_against_measurements": "This method missed its check: for six elements, differences between mean shifts were 0.32 V off, where 0.25 was allowed and predicting no change gives 0.44. That supports a large change's direction, and not its size. The other quantities are unchecked. No measured shift was compared for P. No measured shift was compared for Tc.", "limits": "There is no silicon channel, gate metal or fixed charge, and the layer was put at the interface by hand. The potentials have no explicit long-range electrostatics. PET-MAD's energies favour large dipoles more than r²SCAN's do, so it probably exaggerates differences between layers. The slab's free faces can set its gap. The melt's height is fixed by an assumed volume for each oxide, which the added thickness mostly repeats.", "note": "This is one small glass. Its step scatters from glass to glass by 0.6 to 1.2 V, depending on the layer, so only the mean of many is a prediction. A state's shares are as the DFT code divides it among the atoms, and another division would give other shares.", "zero_of_the_shifts": "The blank only adds HfO₂ to HfO₂, which should shift nothing, yet its vacuum step lies 0.26 ± 0.05 V from that of the stack with no layer, for an unknown cause. So the zero of these shifts is unsure by about that much, and those from the blank were mostly more negative than the measured ones.", "left_out_of_the_mean_because": "the gap was under 0.2 eV", "r2SCAN": {"vacuum_step_hafnia_less_silica_eV": -3.16, "slab_gap_eV": 0.187, "highest_filled_state_shares": {"O": 0.97, "Si": 0.03, "Hf": 0.0, "P": 0.0, "Tc": 0.0}, "lowest_empty_state_shares": {"O": 0.47, "Si": 0.0, "Hf": 0.03, "P": 0.0, "Tc": 0.5}, "threshold_shift_V": 1.484, "largest_force_left_eV_per_angstrom": 0.136, "dopants": {"P": {"effective_coordination_number": 3.84, "oxygen_bond_angstrom": 1.536, "share_of_its_oxygens_on_Si": 0.0, "share_of_its_oxygens_on_Hf": 0.64}, "Tc": {"effective_coordination_number": 3.92, "oxygen_bond_angstrom": 1.726, "share_of_its_oxygens_on_Si": 0.0, "share_of_its_oxygens_on_Hf": 0.53}}, "Si_O_Si_bridges": 48, "oxygens_on_one_Si": 0, "O_O_bonds": 0}, "structure_from_the_learned_potentials": {"cell_angstrom": [10.5, 10.5, 31.0], "elements": "O O O O Si O O Si Si Si O O Si O O O O Si Si O O O O O Si Si O Si O O O O O Si Si Si O Si Si Si Si O O O O O O Si O O O O O O O O O O Si Si Si O O Si O O Si O O O Si O O O Hf O O Hf O O O Hf O O Hf O Hf Hf O O O O Hf Hf Hf O O O Hf Hf O O O O O O O Hf Hf Hf Hf O O Hf Hf O O O O Hf O O Hf Hf O Hf O Hf O O O Hf O O O O O O Hf O O O O O O O P O O O O O O O P O Tc O O O O O P O Tc O O O O P O Tc Tc O O O", "tags": "01001011111001110110111010011010100000000111001001101010000100000110111021211212122221222112111221122222221111111222111112112112121212122222121111111111111111111111111111111111", "positions_angstrom": [[6.782, 2.084, 7.246], [9.465, 8.427, 10.309], [2.41, 1.189, 8.044], [6.141, 0.869, 5.007], [1.207, 6.457, 11.782], [6.708, 7.78, 6.275], [5.388, 7.364, 12.033], [10.448, 0.901, 11.264], [10.328, 5.289, 9.528], [6.552, 8.422, 11.582], [2.462, 3.131, 11.639], [4.824, 8.987, 5.128], [7.979, 6.825, 6.693], [4.923, 2.064, 11.72], [4.538, 6.108, 9.799], [0.896, 6.33, 10.18], [10.348, 5.186, 7.928], [2.476, 0.315, 9.445], [8.42, 7.41, 9.6], [9.706, 1.882, 7.649], [1.382, 0.77, 10.522], [6.948, 7.878, 10.088], [8.848, 5.87, 9.965], [5.014, 4.557, 7.444], [5.258, 0.72, 10.849], [10.426, 5.354, 6.313], [1.465, 5.712, 5.861], [0.894, 3.566, 11.632], [2.185, 9.284, 9.029], [2.702, 5.34, 8.139], [0.218, 3.847, 10.16], [10.083, 3.88, 5.757], [0.052, 2.266, 12.149], [9.359, 0.531, 8.483], [7.016, 2.098, 5.634], [4.957, 0.007, 5.735], [5.346, 5.989, 5.185], [6.513, 0.741, 8.104], [1.21, 9.049, 7.767], [5.143, 7.518, 5.795], [9.977, 2.309, 6.103], [5.94, 9.948, 11.602], [10.065, 10.144, 12.217], [0.832, 4.987, 12.425], [9.336, 6.486, 5.818], [7.905, 10.429, 8.122], [3.875, 0.26, 10.19], [2.366, 6.455, 7.012], [0.948, 1.643, 5.768], [6.279, 1.379, 15.012], [6.19, 1.162, 9.61], [7.331, 5.355, 6.882], [0.229, 7.596, 12.422], [8.602, 1.874, 5.294], [4.093, 3.556, 9.67], [1.222, 7.476, 7.557], [6.362, 3.542, 5.234], [3.753, 7.246, 6.658], [2.174, 0.802, 6.448], [4.322, 6.282, 11.434], [5.979, 4.816, 6.163], [10.334, 9.829, 8.042], [5.356, 10.391, 7.332], [4.13, 4.898, 8.76], [1.809, 9.721, 6.42], [2.812, 6.761, 11.861], [4.025, 3.368, 11.3], [3.577, 0.885, 5.627], [9.373, 0.938, 10.046], [4.54, 4.75, 11.991], [9.556, 8.623, 11.931], [8.545, 7.534, 8.013], [7.66, 5.55, 24.167], [5.958, 9.564, 21.954], [2.408, 6.669, 24.463], [2.536, 6.795, 22.258], [0.924, 4.694, 20.655], [9.41, 1.417, 24.465], [2.419, 8.051, 17.394], [7.658, 8.076, 23.975], [9.468, 6.916, 22.225], [4.158, 4.085, 25.563], [4.15, 2.828, 23.98], [5.908, 8.041, 25.926], [2.408, 1.42, 24.465], [7.91, 6.158, 16.911], [5.91, 6.667, 24.458], [4.158, 9.334, 25.561], [2.411, 5.235, 25.993], [9.229, 9.365, 21.698], [3.195, 6.322, 19.546], [0.655, 8.075, 23.977], [7.479, 8.08, 21.751], [6.772, 10.404, 16.247], [0.651, 8.113, 18.44], [5.912, 5.233, 25.987], [0.656, 2.826, 23.982], [5.942, 1.824, 22.444], [7.772, 2.73, 21.913], [5.909, 1.418, 24.463], [9.409, 2.79, 25.935], [2.406, 8.042, 25.933], [5.908, 10.482, 25.99], [2.41, 10.484, 25.991], [4.158, 0.303, 24.171], [7.658, 2.826, 23.979], [4.088, 9.397, 20.14], [0.557, 8.46, 21.879], [4.321, 8.432, 21.957], [4.247, 2.653, 21.842], [5.912, 0.098, 19.927], [7.813, 8.535, 16.608], [7.552, 1.308, 20.373], [0.658, 9.331, 25.562], [7.659, 9.33, 25.56], [9.409, 10.48, 25.992], [2.4, 9.348, 22.087], [0.841, 6.204, 17.678], [6.108, 3.698, 20.704], [2.623, 0.258, 20.506], [1.629, 6.122, 15.095], [7.659, 0.301, 24.173], [9.493, 5.824, 20.476], [7.27, 7.343, 18.487], [9.408, 8.039, 25.929], [9.445, 0.505, 20.485], [9.009, 0.088, 18.519], [7.66, 4.084, 25.56], [3.51, 4.462, 21.452], [9.408, 5.233, 25.989], [7.076, 8.894, 19.824], [0.659, 4.082, 25.566], [2.616, 1.533, 22.143], [5.908, 2.793, 25.931], [5.76, 7.015, 22.306], [0.659, 0.299, 24.172], [0.661, 5.548, 24.173], [2.407, 2.792, 25.937], [9.411, 6.667, 24.46], [4.15, 8.078, 23.977], [9.324, 1.526, 22.276], [4.158, 5.552, 24.172], [1.501, 3.451, 18.194], [0.747, 9.7, 20.106], [3.32, 5.143, 17.068], [7.568, 6.498, 20.418], [9.754, 0.242, 17.19], [9.316, 7.37, 18.876], [7.236, 3.461, 13.246], [7.978, 8.44, 12.415], [7.829, 3.575, 15.922], [0.201, 1.923, 19.777], [8.978, 7.128, 14.742], [0.835, 7.127, 20.383], [1.08, 2.085, 18.483], [8.837, 4.282, 21.493], [6.652, 3.153, 14.793], [5.264, 4.07, 15.066], [0.135, 9.507, 17.036], [8.283, 4.247, 18.932], [5.969, 2.96, 18.013], [6.425, 7.039, 15.136], [5.217, 7.786, 15.892], [3.936, 7.161, 15.454], [2.352, 5.654, 20.822], [6.033, 0.21, 17.984], [5.493, 7.751, 17.403], [4.37, 1.452, 20.244], [5.847, 5.622, 18.634], [7.933, 7.165, 15.75], [5.365, 9.241, 15.398], [2.299, 6.38, 16.604], [6.577, 4.125, 19.037], [0.157, 1.53, 17.262], [8.77, 0.485, 16.072], [2.177, 1.013, 18.66]]}, "structure_after_r2SCAN": {"cell_angstrom": [10.5, 10.5, 31.0], "elements": "O O O O Si O O Si Si Si O O Si O O O O Si Si O O O O O Si Si O Si O O O O O Si Si Si O Si Si Si Si O O O O O O Si O O O O O O O O O O Si Si Si O O Si O O Si O O O Si O O O Hf O O Hf O O O Hf O O Hf O Hf Hf O O O O Hf Hf Hf O O O Hf Hf O O O O O O O Hf Hf Hf Hf O O Hf Hf O O O O Hf O O Hf Hf O Hf O Hf O O O Hf O O O O O O Hf O O O O O O O P O O O O O O O P O Tc O O O O O P O Tc O O O O P O Tc Tc O O O", "tags": "01001011111001110110111010011010100000000111001001101010000100000110111021211212122221222112111221122222221111111222111112112112121212122222121111111111111111111111111111111111", "positions_angstrom": [[6.782, 2.084, 7.246], [9.472, 8.439, 10.296], [2.41, 1.189, 8.044], [6.141, 0.869, 5.007], [1.226, 6.458, 11.758], [6.708, 7.78, 6.275], [5.414, 7.349, 12.048], [10.456, 0.912, 11.253], [10.34, 5.287, 9.522], [6.568, 8.417, 11.58], [2.476, 3.141, 11.663], [4.824, 8.987, 5.128], [7.979, 6.825, 6.693], [4.924, 2.056, 11.726], [4.551, 6.106, 9.8], [0.914, 6.33, 10.165], [10.348, 5.186, 7.928], [2.48, 0.313, 9.44], [8.436, 7.405, 9.595], [9.706, 1.882, 7.649], [1.387, 0.778, 10.519], [6.968, 7.871, 10.098], [8.868, 5.873, 9.982], [5.014, 4.557, 7.444], [5.26, 0.714, 10.846], [10.426, 5.354, 6.313], [1.465, 5.712, 5.861], [0.91, 3.569, 11.623], [2.187, 9.283, 9.03], [2.702, 5.34, 8.139], [0.254, 3.848, 10.149], [10.083, 3.88, 5.757], [0.063, 2.273, 12.15], [9.359, 0.531, 8.483], [7.016, 2.098, 5.634], [4.957, 0.007, 5.735], [5.346, 5.989, 5.185], [6.513, 0.741, 8.104], [1.21, 9.049, 7.767], [5.143, 7.518, 5.795], [9.977, 2.309, 6.103], [5.949, 9.94, 11.609], [10.071, 10.155, 12.216], [0.828, 4.997, 12.413], [9.336, 6.486, 5.818], [7.905, 10.429, 8.122], [3.875, 0.256, 10.198], [2.366, 6.455, 7.012], [0.948, 1.643, 5.768], [6.839, 1.161, 15.122], [6.19, 1.158, 9.614], [7.331, 5.355, 6.882], [0.264, 7.618, 12.392], [8.602, 1.874, 5.294], [4.081, 3.559, 9.676], [1.222, 7.476, 7.557], [6.362, 3.542, 5.234], [3.753, 7.246, 6.658], [2.174, 0.802, 6.448], [4.346, 6.269, 11.429], [5.979, 4.816, 6.163], [10.334, 9.829, 8.042], [5.356, 10.391, 7.332], [4.13, 4.898, 8.76], [1.809, 9.721, 6.42], [2.834, 6.742, 11.858], [4.035, 3.366, 11.3], [3.577, 0.885, 5.627], [9.371, 0.942, 10.05], [4.572, 4.742, 11.999], [9.58, 8.633, 11.906], [8.545, 7.534, 8.013], [8.114, 5.011, 24.174], [6.437, 9.064, 22.022], [2.862, 6.13, 24.471], [2.914, 6.234, 22.189], [1.257, 4.101, 20.654], [9.864, 0.879, 24.472], [2.867, 7.493, 17.612], [8.111, 7.538, 23.982], [9.92, 6.381, 22.22], [4.612, 3.547, 25.571], [4.604, 2.29, 23.988], [6.362, 7.503, 25.934], [2.861, 0.882, 24.472], [8.228, 5.807, 16.86], [6.364, 6.129, 24.466], [4.611, 8.796, 25.568], [2.864, 4.696, 26.0], [9.725, 8.849, 21.75], [3.433, 5.471, 19.38], [1.109, 7.537, 23.984], [7.951, 7.606, 21.772], [7.268, 10.126, 16.27], [1.042, 7.649, 18.379], [6.365, 4.695, 25.994], [1.11, 2.288, 23.989], [6.382, 1.287, 22.432], [8.221, 2.196, 21.919], [6.363, 0.879, 24.47], [9.863, 2.252, 25.942], [2.86, 7.504, 25.94], [6.362, 9.943, 25.997], [2.863, 9.945, 25.998], [4.612, -0.236, 24.178], [8.111, 2.287, 23.986], [4.596, 8.896, 20.174], [1.038, 7.859, 21.855], [4.819, 7.944, 21.985], [4.692, 2.106, 21.84], [6.392, -0.357, 19.943], [8.238, 8.196, 16.641], [8.071, 0.792, 20.407], [1.112, 8.792, 25.569], [8.113, 8.792, 25.567], [9.863, 9.942, 25.999], [2.86, 8.787, 22.084], [1.05, 5.936, 17.249], [6.528, 3.166, 20.646], [3.07, -0.292, 20.512], [1.999, 6.226, 14.777], [8.113, -0.238, 24.18], [9.851, 5.321, 20.445], [7.68, 6.922, 18.492], [9.861, 7.5, 25.937], [9.975, -0.017, 20.547], [9.57, -0.318, 18.574], [8.114, 3.545, 25.567], [3.862, 3.925, 21.502], [9.861, 4.694, 25.996], [7.571, 8.466, 19.859], [1.113, 3.544, 25.573], [3.102, 0.971, 22.181], [6.361, 2.255, 25.938], [6.218, 6.505, 22.317], [1.113, -0.239, 24.179], [1.114, 5.009, 24.18], [2.861, 2.254, 25.944], [9.864, 6.128, 24.467], [4.604, 7.539, 23.984], [9.801, 1.038, 22.297], [4.611, 5.013, 24.179], [2.289, 2.844, 18.444], [1.202, 9.108, 20.137], [3.382, 4.638, 16.542], [7.961, 6.045, 20.436], [10.289, -0.127, 17.233], [9.723, 6.855, 18.904], [7.578, 2.996, 13.0], [8.002, 8.433, 12.428], [8.756, 3.234, 15.48], [0.966, 1.256, 19.929], [9.286, 6.803, 14.692], [1.275, 6.526, 20.312], [1.754, 1.488, 18.563], [9.2, 3.78, 21.475], [7.331, 2.87, 14.656], [6.129, 3.946, 15.153], [0.645, 9.131, 17.023], [8.708, 3.899, 18.901], [6.481, 2.586, 17.9], [6.757, 6.82, 15.151], [5.597, 7.543, 15.976], [4.299, 6.954, 15.525], [2.695, 5.029, 20.799], [6.591, -0.11, 18.042], [5.897, 7.396, 17.477], [4.785, 0.95, 20.24], [6.22, 5.198, 18.676], [8.276, 6.855, 15.728], [5.749, 9.016, 15.562], [2.607, 6.096, 16.322], [6.999, 3.71, 19.008], [0.705, 1.161, 17.377], [9.292, 0.175, 16.15], [2.737, 0.305, 18.569]]}, "run_times": ["melt and quench of 2 cells with the learned potential PET-MAD, 64 runs (176 atoms): 3,109 to 8,227 s each on 4 vCPUs (AMD EPYC, Intel Xeon).", "r²SCAN relaxation, 126 runs (176 atoms): 161 to 2,006 s each on 16 vCPUs (AMD EPYC, Intel Xeon).", "HSE06 single point, 3 runs (176 atoms): 823 to 1,023 s each on 16 vCPUs (AMD EPYC)."]}